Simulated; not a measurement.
{"formula": "K2Zn2O3", "space_group": "P2_1/c", "property": "orbital make-up of the electronic states", "method": {"name": "r²SCAN, with Löwdin's projections of the states", "program": "our DFT code", "known_error": "In our tests on 61 crystals, our DFT code and VASP agreed within 0.05 eV on a centre and 1 point on a share nine times in ten, but another choice of orbitals often changes a share by 10 to 60% of itself, and typically moves a centre by 0.1 eV, or by 0.3 for an early metal's d and 0.7 for a metal's p."}, "notes": ["Our DFT code projects the states on free atoms' orbitals, made orthogonal by Löwdin's method, and our own script averages over energy, so counts and shares are approximate.", "A shell's centre is the mean energy of the middle 80% of its filled states, over all its element's atoms, and its marks are the means around their 10% and 90% points. Its count includes its share of the bonds, so a formally empty shell has one too.", "What a shell has below the lowest energy that is counted, as in the 2s bands of N, O and F, is left out, so its count can be short.", "In our tests against measurement (in arXiv:1505.05245 and arXiv:2007.11150), r²SCAN put the d states of Zn and Cd 1.6 to 3.2 eV too high.", "Energies are from the valence-band top, and states are counted down to −12 eV, or −17 for K 3p and Zn 3d. A shell may have gaps between its marks, so its centre is a mean and needn't be a level. Weight in a distant band can pull a mark far out, and the centre too.", "The shares of the highest filled and the lowest empty state are means over any states that are degenerate with them. Those within 0.3 eV can differ, since a flatter band nearby can outweigh that state.", "The remaining notes are on the crystal's structure and ground state.", "The gap of an oxide of Zn, Cd, In or tetravalent Sn in r²SCAN is often half the real one."], "caution": "Some of these results are doubtful; see the notes after them.", "structure": {"cell": {"a": 5.832, "b": 6.155, "c": 6.328, "beta": 114.26}, "sites": [["K", "4e", 0.1844, 0.1304, 0.4265], ["Zn", "4e", 0.3334, 0.6123, 0.5738], ["O", "2a", 0, 0, 0], ["O", "4e", 0.4104, 0.6396, 0.2929]], "relaxed_in": "r²SCAN", "starting_structure": "a calculated one from the Materials Project"}, "values": {"filled_shells": {"K 3p": {"electrons_per_atom": 5.9, "centre_eV": -12.7, "lower_mark_eV": -13.2, "upper_mark_eV": -12.4}, "Zn 3d": {"electrons_per_atom": 9.9, "centre_eV": -4.9, "lower_mark_eV": -5.7, "upper_mark_eV": -2.9}, "O 2p": {"electrons_per_atom": 5.4, "centre_eV": -1.94, "lower_mark_eV": -5.3, "upper_mark_eV": -0.4}}, "shares_within_0.3_eV_of_the_valence_band_top_percent": {"O 2p": 82, "Zn 3d": 15, "the rest": 3}, "shares_within_0.3_eV_of_the_conduction_band_bottom_percent": {"O 2p": 6, "Zn 3d": 1, "the rest": 93}, "shares_of_the_highest_filled_state_percent": {"O 2p": 81, "Zn 3d": 17, "the rest": 2}, "shares_of_the_lowest_empty_state_percent": {"O 2p": 1, "the rest": 99}}, "ground_state": {"method": "r²SCAN", "program": "our DFT code", "energy_above_hull_meV_per_atom": 1, "magnetic_order": "none"}, "notes_on_the_results": {"notes": ["The highest energy at which K 3p holds most of the states is −12.36 eV, and the next band begins 6.20 eV above that.", "The rest of the states lies in shells that aren't named, such as most elements' outer s, or in no orbital, as between the atoms. At the conduction-band bottom it is so large that the named shells are a poor description. Most metals' empty p shells aren't projected on, so their neighbours' counts and shares take in part of that weight.", "The remaining notes are on the crystal's structure and ground state.", "Learned potentials relaxed some other structures of this formula and put them higher, and DFT didn't calculate them, so one may still be lower."]}, "run_times": {"this_property": ["Our DFT code, r²SCAN single point with density of states (14 atoms, 100 k-points, 990-point k-mesh for the density of states): 31 s on 16 vCPUs (Intel Xeon)."]}}